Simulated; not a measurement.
{"formula": "MgHgO2", "space_group": "R-3m", "property": "point defect", "of": {"defect": "F on O's site"}, "method": {"name": "HSE06 supercell at one k-point, with the atoms held where r²SCAN left them after a search in PBEsol, and corrected for its size", "program": "VASP 6.6.1, with our DFT code for the band gap and the permittivities, and pydefect 0.10.1 for the correction", "known_error": "Twenty donors' levels were 0.13 eV from measured ones on average, but the eight deeper than 0.1 eV were 0.3 off and the worst 1.2."}, "notes": ["Charges from +1 to −1 were calculated, in a supercell of 64 atoms whose images lie 9.5 Å apart. There, at one mean-value k-point, away from Γ, VASP relaxed eleven defect structures with PBEsol, and then, with r²SCAN, the best at each charge that the defect held. A relaxation stops, often at its first step in the second functional, once it is predicted to gain under 4 meV more in the first or 8 meV in the second, and that gain is counted. One that runs out of steps may have up to 50 meV left. The size correction (after Kumagai and Oba) uses a static permittivity of 7.3 to 9.9 by axis.", "Only the nearest neighbours are listed, so longer bonds may be left out.", "The remaining notes are on the crystal's structure and ground state.", "The gap in r²SCAN is typically 20 to 30% too narrow, by our tests.", "With spin–orbit coupling a gap in r²SCAN is usually too narrow, so it needn't be nearer the real one than the gap without."], "caution": "Some of these results are doubtful; see the notes after them.", "structure": {"cell": {"a": 3.199, "c": 18.042}, "sites": [["Mg", "3a", 0, 0, 0], ["Hg", "3b", 0, 0, 0.5], ["O", "6c", 0, 0, 0.3905]], "relaxed_in": "r²SCAN", "starting_structure": "a calculated one, made by putting other elements into a structure from the Materials Project or the Crystallography Open Database and relaxing it with the learned potential PET-OMat"}, "values": {"host_band_gap_eV": 3.21, "stable_charges": [1, 0, -1], "transition_levels": [{"charges": "+1/0", "above_valence_band_eV": 2.05, "below_conduction_band_eV": 1.16}, {"charges": "0/-1", "above_valence_band_eV": 2.81, "below_conduction_band_eV": 0.4}]}, "ground_state": {"method": "r²SCAN", "program": "our DFT code", "energy_above_hull_meV_per_atom": 0, "magnetic_order": "none"}, "notes_on_the_results": {"notes": ["VASP then ran HSE06 on three of the defect's structures and on the perfect cell, with the atoms held. Those are the states that were stable in r²SCAN or might become so, and the hybrid hasn't tested any other charge. The valence-band top is the perfect cell's highest level, moved by r²SCAN's step from its k-point to the true top, and the gap of 3.2 eV is HSE06's by our DFT code. These values leave out spin–orbit coupling, which narrows the ground state's gap by 0.13 eV.", "As the Fermi level rises through the gap, the defect's charge goes from +1 to 0, then −1. (+1/0) lies 2.05 eV above the valence-band top and 1.16 eV below the conduction-band bottom. (0/−1) lies 2.81 eV above the valence-band top and 0.40 eV below the conduction-band bottom.", "Counting from the valence-band top, the study from r²SCAN's energies, in the same gap, has (+1/0) at 2.02 eV; (0/−1) at 2.82 eV.", "At a charge of +1, it has 1 Hg at 2.08 Å and 3 Mg at 2.23 Å, where O had 1 Hg at 1.98 Å and 3 Mg at 2.12 Å. At a charge of 0, with one unpaired electron and 71% of the atoms' spin on one O and one Hg, it has 3 Mg at 2.08 Å and 1 Hg at 2.36 Å, where O had 1 Hg at 1.98 Å and 3 Mg at 2.12 Å. At a charge of −1, it has 3 Mg at 1.99 to 2.05 Å, where O had 1 Hg at 1.98 Å and 3 Mg at 2.12 Å (of which 1 Hg is now 2.56 Å away), and lies 0.4 Å off the site.", "HSE06 often makes so wide a gap too narrow, by a few tenths of an eV or, in the widest, by over 2 eV, so levels may lie further from one edge or both than is given, and one just inside the true gap may be missed."]}, "run_times": {"this_property": ["Our DFT code, r²SCAN single point (4 atoms, 196 k-points): 3 s on 4 vCPUs (AMD EPYC 9R45).", "Our DFT code, HSE06 single point with band energies (4 atoms, 196 k-points, bands at 3 k-points): 15 s on 16 vCPUs (Intel Xeon).", "Our DFT code, r²SCAN single point with band energies (4 atoms, 432 k-points, bands at 4 k-points): 4 s on 4 vCPUs (Intel Xeon 6975P-C).", "Our DFT code, r²SCAN DFPT Γ-point phonons, permittivity and Born charges with their ground state (4 atoms, 338 k-points, further k-points of its own for the field's response): 25 s on 4 vCPUs (Intel Xeon 6975P-C).", "pydefect, finite-size charge corrections, 12 runs: 2 to 3 s each on 4 vCPUs (AMD EPYC), summing to 34 s.", "Its runs, timed or not, include those on the perfect crystal, and the semilocal search for the defect's structures."]}}